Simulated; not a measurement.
{"formula": "TaSe2S", "space_group": "Cmcm", "property": "band gap", "method": {"name": "HSE06, without phonons or spin–orbit coupling, but for the values that name the coupling", "program": "dft", "known_error": "In our tests HSE06 closed several narrow gaps, of up to 0.3 eV, and an optical one of 0.75 eV. A zero can also be false where the real crystal has a lower symmetry."}, "notes": ["The calculation keeps the crystal's symmetry, so it could miss a gap that needs orbitals or charges to order, or atoms to pair."], "structure": {"cell": {"a": 3.342, "b": 12.319, "c": 8.089}, "sites": [["Ta", "4c", 0, 0.2374, 0.25], ["Se", "8f", 0, 0.1448, 0.5696], ["S", "4c", 0, 0.5951, 0.25]], "relaxed_in": "r²SCAN+rVV10", "starting_structure": "a calculated one from the Alexandria database"}, "values": {"band_gap_eV": 0.0, "band_gap_with_spin_orbit_eV": 0.0}, "ground_state": {"method": "r²SCAN+rVV10", "program": "dft", "energy_above_hull_meV_per_atom": 91, "band_gap_eV": 0.0, "band_gap_with_spin_orbit_eV": 0.0, "magnetic_order": "none"}, "notes_on_the_results": {"notes": ["When HSE06 is made self-consistent with spin–orbit coupling, there is still no gap."]}, "run_times": {"this_property": ["HSE06 single point with band energies (8 atoms, 108 k-points, bands at 11 k-points): 25 s on 16 vCPUs (AMD EPYC).", "HSE06 single point (8 atoms, 108 k-points): 14 s on 16 vCPUs (AMD EPYC).", "r²SCAN+SOC single point with band energies (8 atoms, 160 k-points, with a search for the band edges over many further k-points): 15 s on 16 vCPUs (AMD EPYC).", "HSE06+SOC single point with band energies (8 atoms, 108 k-points, bands at 4 k-points): 2.8 min on 16 vCPUs (AMD EPYC).", "r²SCAN single point, 2 runs (8 atoms): 6 s (81 k-points) and 17 s (480 k-points) on 4 vCPUs (AMD EPYC).", "r²SCAN single point with band energies (8 atoms, 288 k-points, bands at 242 k-points): 8 s on 16 vCPUs (AMD EPYC).", "Together these used 62 vCPU-minutes."]}}